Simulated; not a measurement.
{"formula": "NaLi3SiO4", "space_group": "I4_1/a", "property": "point defect", "of": {"defect": "Fe on Li's site", "site": ["Li", "16f", 0.0003, 0.385, 0.3212]}, "method": {"name": "HSE06 supercell at one k-point, with the atoms held where r²SCAN left them after a search in PBEsol, and corrected for its size", "program": "VASP 6.6.1, with our DFT code for the band gap and the permittivities, and pydefect 0.10.1 for the correction", "known_error": "Twelve levels of V to Ni in five semiconductors, none an oxide or halide, lay 0.2 eV too near the valence band on average and up to 0.75."}, "notes": ["VASP then ran HSE06 on five of the defect's structures and on the perfect cell, with the atoms held. Those are the states that were stable in r²SCAN or might become so, with any other spin that lay lowest in PBEsol but that neither of the two could hold, and the hybrid hasn't tested any other charge. The valence-band top is the perfect cell's highest level, moved by r²SCAN's step from its k-point to the true top, and the gap of 6.5 eV is HSE06's by our DFT code.", "Where Fe has a partly filled d or f shell, its levels are less sure, since its structures and spins come from semilocal functionals, and a hybrid too can misplace such a shell.", "Only the nearest neighbours are listed, so longer bonds may be left out.", "The remaining notes are on the crystal's structure and ground state.", "The gap in r²SCAN is typically 20 to 30% too narrow, by our tests."], "caution": "Some of these results are doubtful; see the notes after them.", "structure": {"origin_choice": 2, "cell": {"a": 10.731, "c": 12.571}, "sites": [["Na", "16f", 0.2214, 0.0136, 0.4046], ["Li", "16f", 0.0003, 0.385, 0.3212], ["Li", "16f", 0.0201, 0.092, 0.056], ["Li", "16f", 0.03, 0.0895, 0.5632], ["Si", "16f", 0.0383, 0.0691, 0.8054], ["O", "16f", 0.0397, 0.3982, 0.9138], ["O", "16f", 0.0519, 0.4234, 0.7009], ["O", "16f", 0.0829, 0.4235, 0.1834], ["O", "16f", 0.0951, 0.4138, 0.453]], "relaxed_in": "r²SCAN", "starting_structure": "a measured one from the Crystallography Open Database"}, "values": {"host_band_gap_eV": 6.47, "stable_charges": [2, 1, 0, -1], "transition_levels": [{"charges": "+2/+1", "above_valence_band_eV": 1.72, "below_conduction_band_eV": 4.75}, {"charges": "+1/0", "above_valence_band_eV": 5.09, "below_conduction_band_eV": 1.39}, {"charges": "0/-1", "above_valence_band_eV": 6.38, "below_conduction_band_eV": 0.09}]}, "ground_state": {"method": "r²SCAN", "program": "our DFT code", "energy_above_hull_meV_per_atom": 0, "magnetic_order": "none"}, "notes_on_the_results": {"notes": ["Charges from +3 to −1 were calculated, in a supercell of 72 atoms whose images lie 9.9 Å apart. There, at one mean-value k-point, away from Γ, VASP relaxed 30 defect structures with PBEsol, and then, with r²SCAN, the best at each charge that the defect held. A relaxation stops, often at its first step in the second functional, once it is predicted to gain under 4 meV more in the first or 8 meV in the second, and that gain is counted. One that runs out of steps may have up to 50 meV left. The size correction (after Kumagai and Oba) uses a static permittivity of 7.4 to 8.1 by axis. Of three sites it is on the one that is lowest at a charge of +1, by 0.45 and 0.61 eV in PBEsol. Its other charges were started only there, and on another site its levels may differ.", "As the Fermi level rises through the gap, the defect's charge goes from +2 to +1, then 0, then −1. (+2/+1) lies 1.72 eV above the valence-band top and 4.75 eV below the conduction-band bottom. (+1/0) lies 5.09 eV above the valence-band top and 1.39 eV below the conduction-band bottom. (0/−1) lies 6.38 eV above the valence-band top and 0.09 eV below the conduction-band bottom.", "Counting from the valence-band top, the study from r²SCAN's energies, in the same gap, has (+2/+1) at 2.05 eV; (+1/0) at 4.80 eV; (0/−1) at 6.14 eV.", "At a charge of +1, with four unpaired electrons and 93% of the atoms' spin on one Fe, it has 5 O at 1.90 to 2.26 Å, where Li had 4 O at 1.90 to 2.15 Å. At a charge of 0, with three unpaired electrons and 97% of the atoms' spin on one Fe, it has 3 O at 1.86 to 2.22 Å, where Li had 4 O at 1.90 to 2.15 Å (of which 1 O is now 2.47 Å away), and lies 0.3 Å off the site. At a charge of +2, with five unpaired electrons and 86% of the atoms' spin on one Fe, it has 5 O at 1.87 to 2.10 Å, where Li had 4 O at 1.90 to 2.15 Å. At a charge of −1, with two unpaired electrons and 94% of the atoms' spin on one Fe, it has 2 O at 1.88 to 1.96 Å, where Li had 4 O at 1.90 to 2.15 Å (of which 2 O are now 2.56 to 2.70 Å away), and lies 0.6 Å off the site.", "The level (0/−1) lies so near the conduction-band bottom that the charge −1 may not be stable. HSE06 often makes so wide a gap too narrow, by a few tenths of an eV or, in the widest, by over 2 eV, so levels may lie further from one edge or both than is given, and one just inside the true gap may be missed."]}, "run_times": {"this_property": ["Our DFT code, r²SCAN single point (72 atoms, 16 k-points): 7 s on 16 vCPUs (AMD EPYC).", "Our DFT code, HSE06 single point with band energies (72 atoms, 2×2×2 k-mesh, bands at 2 k-points): 4.9 min on 16 vCPUs (AMD EPYC).", "Our DFT code, r²SCAN single point with band energies (72 atoms, 3×3×3 k-mesh, bands at 4 k-points): 11 s on 16 vCPUs (AMD EPYC).", "Our DFT code, r²SCAN DFPT Γ-point phonons, permittivity and Born charges with their ground state (72 atoms, 16 k-points, further k-points of its own for the field's response): 4.5 min on 16 vCPUs (AMD EPYC).", "pydefect, finite-size charge corrections, 34 runs: 2 to 3 s each on 4 vCPUs (AMD EPYC), summing to 91 s.", "Its runs, timed or not, include those on the perfect crystal, and the semilocal search for the defect's structures."]}}